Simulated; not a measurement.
{"formula": "IrGe", "space_group": "Pnma", "property": "relaxed structure and ground state", "method": {"name": "r²SCAN+rVV10", "program": "dft", "spin_orbit_shift_from": {"band gap": "r²SCAN+rVV10+SOC", "formation energy": "r²SCAN+rVV10+SOC"}, "in_general": "The crystal is relaxed with density functional theory in a plane-wave PAW code, using r²SCAN+rVV10, with spin. That is r²SCAN, a meta-GGA functional, with the nonlocal rVV10 term for dispersion forces. DFT starts from a learned potential's guess (PET-MAD or PET-OMat) where that lies near the starting structure, and from the starting structure too where the guess goes far. A few collinear magnetic orders are tried wherever a moment survives, and the relaxation keeps the starting symmetry unless such an order lowers it. All this is at 0 K, for perfectly ordered crystals, without zero-point energy, spin–orbit coupling or a Hubbard U."}, "structure": {"cell": {"a": 5.566, "b": 3.541, "c": 6.273}, "sites": [["Ir", "4c", 0.0024, 0.25, 0.208], ["Ge", "4c", 0.1919, 0.25, 0.5767]], "relaxed_in": "r²SCAN+rVV10", "starting_structure": "a measured one from the Crystallography Open Database", "before_relaxation": {"space_group": "Pnma", "cell": {"a": 5.611, "b": 3.49, "c": 6.281}, "sites": [["Ir", "4c", 0.01, 0.25, 0.192], ["Ge", "4c", 0.185, 0.25, 0.59]]}}, "values": {"volume_Å3_per_atom": 15.45, "density_g_per_cm3": 14.23, "formation_energy_eV_per_atom": -0.334, "cohesive_energy_eV_per_atom": 6.16, "band_gap_eV": 0.0, "formation_energy_with_spin_orbit_eV_per_atom": -0.311, "band_gap_with_spin_orbit_eV": 0.0, "magnetic_order": "none"}, "measured": ["Measured at an unlisted temperature: a = 5.611 Å, b = 3.490 Å and c = 6.281 Å (Wyckoff, Crystal Structures, volume 1, 1963; COD 9008933). The relaxed volume is 0.5% larger. In the measured cell, the relaxed fractional coordinates put every atom within 0.11 Å of its measured place."], "notes_on_the_results": {"notes": ["Relaxed IrGe: space group Pnma, 8 atoms in the primitive cell, 15.45 Å³ per atom, 14.23 g/cm³", "Neighbours: Ir has 6 Ge at 2.48 to 2.59 Å and 4 Ir (2 at 2.83 and 2 at 3.15 Å). Ge has 6 Ir at 2.48 to 2.59 Å and 2 Ge at 2.94 Å.", "Formation energy: −0.334 eV per atom, from fcc Ir (space group Fm-3m) and Ge (space group Fd-3m).", "Magnetism: no moments. No lower state came from starting with parallel spins.", "Band gap (r²SCAN+rVV10): none, so it is a metal. The density of states at the Fermi level, averaged over about 0.1 eV, is 0.51 per eV per atom.", "In r²SCAN+rVV10 it is a metal with spin–orbit coupling and without it. The coupling raises the density of states at the Fermi level by 0.02 per eV per atom, to 0.53.", "In r²SCAN+rVV10 the coupling raises the formation energy by 0.023 eV per atom, to −0.311."]}, "run_times": {"this_calculation": ["r²SCAN+rVV10 single point, 5 runs (8 atoms): from 7 s (240 k-points, light settings) to 15 s (672 k-points) on 4 vCPUs (AMD EPYC), summing to 53 s.", "r²SCAN+rVV10 relaxation (8 atoms, 320 k-points, 7 steps): 8 s on 16 vCPUs (AMD EPYC).", "r²SCAN+rVV10 single point with band energies (8 atoms, 360 k-points, bands at 307 k-points): 11 s on 16 vCPUs (Intel Xeon).", "r²SCAN+rVV10 single point with density of states (8 atoms, 192 k-points, 1,536-point k-mesh for the density of states): 17 s on 16 vCPUs (Intel Xeon).", "r²SCAN+rVV10+SOC single point with density of states (8 atoms, 192 k-points, 1,536-point k-mesh for the density of states): 46 s on 16 vCPUs (Intel Xeon).", "Together these used 25 vCPU-minutes."]}}